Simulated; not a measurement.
{"formula": "Sr2CaRh4As3", "space_group": "P-4m2", "property": "Bader charges", "method": {"name": "r²SCAN, with Bader's analysis of the density", "program": "our DFT code", "known_error": "In our tests on over 100 crystals, our DFT code's and VASP's mean charges of an element differed by 0.01 e in the median, and by about 0.3 e at most, in perchlorates, where our DFT code's match a calculation with all the electrons."}, "notes": ["Sites are numbered by element in the order of the structure's list, and are given only where an element's atoms differ by 0.05 e or more.", "A Bader charge is not an oxidation state: in a salt it's usually smaller, and in an alloy it also counts how the atoms share the space.", "Our own script averages the atoms' charges, and gives any maximum of the density on a bond between two like atoms of a non-metal or metalloid to those atoms.", "Electrons between the atoms, as in an electride, count as an atom's unless the density has a maximum there."], "structure": {"cell": {"a": 4.214, "c": 11.014}, "sites": [["Sr", "2g", 0, 0.5, 0.2595], ["Ca", "1a", 0, 0, 0], ["Rh", "1c", 0.5, 0.5, 0.5], ["Rh", "1d", 0, 0, 0.5], ["Rh", "2g", 0, 0.5, 0.8416], ["As", "1b", 0.5, 0.5, 0], ["As", "2g", 0, 0.5, 0.6243]], "relaxed_in": "r²SCAN", "starting_structure": "a calculated one from the Alexandria database"}, "values": {"mean_charges_e": {"Sr": 1.37, "Ca": 1.25, "Rh": -0.6, "As": -0.52}, "charges_of_unlike_sites_e": {"Rh1": -0.31, "Rh2": -0.34, "Rh3": -0.88, "As1": -0.96, "As2": -0.31}, "mean_basin_volumes_Å3": {"Sr": 17.6, "Ca": 12.4, "Rh": 21.3, "As": 20.9}}, "ground_state": {"method": "r²SCAN", "program": "our DFT code", "energy_above_hull_meV_per_atom": 87, "magnetic_order": "none"}, "run_times": {"this_property": ["Our DFT code, r²SCAN single point with Bader charges (10 atoms, 432 k-points): 37 s on 4 vCPUs (AMD EPYC)."]}}